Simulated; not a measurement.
{"reaction": "[Ge(OH)₆]²⁻ + H₄SiO₄ ⇌ [Ge(H₂SiO₄)(OH)₄]²⁻ + 2 H₂O", "what": "Exchange of hydroxide, oxide or water for H₄SiO₄, to give Ge(IV) with 1 × silicate, at a net charge of −2", "ligand": {"name": "silicate", "as_a_neutral_molecule": "H₄SiO₄", "SMILES_without_its_movable_protons,_and_with_its_donors_numbered": "[O-:1][Si]([O-:2])([O-:3])[O-:4]"}, "about": "An equilibrium in water at 25 °C and infinite dilution, of the sort that decides what wet etches, cleans and polishes dissolve and keep in solution. A complex here has one central atom, and is given in its lowest form found, with whatever number of bound waters that has. Ions and ligands are crossed to fill series, so many of these species would really precipitate, polymerise or react further, or form too slowly to be seen, and none of that is considered.", "series": ["Exchange of hydroxide, oxide or water for H₄SiO₄, to give M(IV) with 1 × silicate, at a net charge of −2", "Exchange of hydroxide, oxide or water for L, with a charge of 0, to give Ge(IV) with 1 × L, at a net charge of −2", "Exchange of hydroxide, oxide or water for H₄SiO₄, to give Ge(IV) with n × silicate, at a net charge of −2", "Exchange of hydroxide, oxide or water for H₄SiO₄, to give Ge(IV) with 1 × silicate, at a net charge of q"], "method": {"solvent": "There are two models of the water, both inside a continuum. The fuller one gives each solute 12 explicit outer waters, beyond any that are bound to its centre. The other has no outer waters. The continuum has no hydrogen bonds, and hydrates small or highly charged ions too weakly, so without outer waters a reaction that neutralises charge is often too favourable by many powers of ten.", "structures": "The learned potential OrbMol-v2, with a cheap continuum and corrections from DFT, searched the number of bound waters, the donors, the protons' places, the shape and the conformation. The lowest forms were then relaxed in B3LYP-D4 by PySCF, in C-PCM water with SMD's radii, with def2-SVP on H to F, def2-TZVP on heavier atoms (less the main groups' f functions), and diffuse functions on N, chalcogens and halogens. They were ranked by their free energy in ωB97M-V, the main method, less 8 kJ/mol for each bound water, which is our estimate of its gain from outer waters. The lowest was given outer waters, as were any close second and any likely form with one or two more bound waters, which may last only among outer ones. The lowest of those was then taken, by that method and the potential's vibrations, or by DFT's own where those were in doubt. It's used in every method. The model with no outer waters uses the form from which that cluster was begun, which needn't be its own lowest. Except under its clusters, a species is described below as it is with no outer waters.", "outer_waters": "The learned potential searched about 250 arrangements of the outer waters on that form, and B3LYP-D4 relaxed the whole of the likeliest cluster in which the solute keeps its protons and ligands. Its vibrations are from one-sided differences of DFT's forces, less the potential's estimate of their anharmonic error. A solute X has the chemical potential of X(H₂O)₁₂, less that of (H₂O)₁₂ at a twelfth of the liquid's concentration. One minimum so stands for the liquid's many arrangements. Bound waters may come off as it relaxes, which leaves more than 12 outer ones, and those further ones are subtracted at water's own chemical potential. The solute's conformation isn't searched again among the waters, so it may keep an inner hydrogen bond that they would really open. A free ligand, or an ion with only water's ligands, usually has the mean of two or three independent searches. Any CCSD(T) value with outer waters is ωB97M-V's, plus what CCSD(T) changes in the reaction without them, in which each proton is for this counted as H₃O⁺ less H₂O. There is none if a species has another form among the waters.", "free_energies": "All methods share the terms for nuclear motion: a rigid rotor with B3LYP-D4's unscaled harmonic vibrations, from differences of its forces, with Grimme's free-rotor entropy for modes under about 100 cm⁻¹. Small imaginary wavenumbers, which waters' nearly free turns often give, count as real. The terms include the spin's multiplicity and the symmetry number, which for a complex and its clusters is that of its donors on the nearest ideal polyhedron, halved if it's chiral and its ligand isn't. A linear complex has the whole molecule's, if that is larger. Other forms, conformers and orbital degeneracy aren't counted. Solutes are at 1 mol/L, and water is the pure liquid.", "energies": "Final energies are single points by PySCF, in the def2-TZVPD basis with density fitting, in SMD's continuum of water at 25 °C, with SMD18's radii for Br and I and at least 2 Å for each metal. Elements past Kr have def2's scalar-relativistic core potentials, and there is no other relativity, no spin–orbit coupling and no counterpoise correction. The second continuum is C-PCM, with 1.2 times the van der Waals radii (1.32 Å for H, and at least 2.4 Å for metals) and no surface tensions. The values in a vacuum are on the same structures. There most ions with two or more negative charges don't bind their last electrons, which only the basis holds in. CCSD(T) is a composite estimate of its basis limit in a vacuum, with ωB97M-V's solvation energy added: Hartree–Fock in quadruple zeta, MP2's correlation extrapolated from triple and quadruple zeta (both by PySCF), and Psi4's DLPNO-CCSD(T) less its local MP2 in triple zeta, with its normal cut-offs, but for a tight one on pairs and looser ones on triples. The bases are jun-cc-pV(n+d)Z for H, B to F and Al to Cl, cc-pwCVnZ for the d block, and aug-cc-pwCVnZ less its highest diffuse shell for the heavier p block, with core potentials from Cu on. The d block's outer cores and the heavier p block's d shells are correlated, and other cores are frozen. On 14 small reactions of ours, the local approximation was 0.014 eV (0.6% of their mean size) from canonical CCSD(T) on average, and at most 0.04 eV (3%), and bound every complex a little too weakly.", "water": "With outer waters, a water molecule's chemical potential is the step from (H₂O)₁₂ to (H₂O)₁₃, by the means of about 16 searches of each. Without them, it's that of one molecule in the continuum, at 55.34 mol/L.", "properties": "Charges, spins and Wiberg's bond orders are of ωB97M-V's orbitals in SMD, in intrinsic atomic orbitals that are built on the free atoms' Hartree–Fock orbitals. The frontier levels are that calculation's too, where the lowest empty one is often a diffuse state, and the dipole is about the centre of mass.", "tests": "Of 464 species that were searched again with twice the starts, 13 came out over 14 kJ/mol lower with outer waters, which is 2.5 powers of ten in a constant, and 13 as much higher. The largest fall was 25 kJ/mol. Of 925 searches of outer waters on ions that had several, 1 ended over 25 kJ/mol above their middle one, or the lower of two. Such a stray is left out, but wouldn't be noticed in a complex with a ligand, which nearly always has only one. In 189 reactions with no outer waters, ωB97M-V/def2-QZVPPD was 2.9 kJ/mol from the main method on average (4.2% of their free energies' mean size). In 189 reactions with no outer waters, ωB97M-V by Psi4 was 0.9 kJ/mol from the main method on average (1.3% of their free energies' mean size).", "runs": "The runs below include those on rival forms, whose warnings needn't apply to the forms that are used."}, "results": [{"model": "with 12 outer waters", "equation": "[Ge(OH)₆]²⁻ + H₄SiO₄ ⇌ [Ge(H₂SiO₄)(OH)₄]²⁻ + 2 H₂O", "known_error": "We found too few measured constants of this sort to check it. As a rough guide, this is the check of our binding constants. Against 553 binding constants that were measured, or follow from measured constants, ωB97M-V's values with 12 outer waters were 2.5 powers of ten off on average (50% of their mean size), with a mean error of +1.8.", "scatter": "Independent searches of one solute's outer waters scatter by about 6 kJ/mol, which here is a standard deviation of about 1.3 in the value.", "log₁₀ K of exchange": {"ωB97M-V": 2.2, "PBE0-D3(BJ)": 3.2, "r²SCAN-D4": 0.9, "CCSD(T)": 5.0}, "agreement": "The 4 methods agree in sign, and span 4.1, or 186% of ωB97M-V's value. They share the structures and the model of the water, whose errors aren't in that spread."}, {"model": "with no outer waters", "equation": "[Ge(OH)₆]²⁻ + H₄SiO₄ ⇌ [Ge(H₂SiO₄)(OH)₄]²⁻ + 2 H₂O", "known_error": "We found too few measured constants of this sort to check it. As a rough guide, this is the check of our binding constants. Against 553 binding constants that were measured, or follow from measured constants, ωB97M-V's values with no outer waters were 9.3 powers of ten off on average (185% of their mean size), with a mean error of +9.3.", "log₁₀ K of exchange": {"ωB97M-V": 6.4, "PBE0-D3(BJ)": 7.5, "r²SCAN-D4": 6.3, "LC-ωPBE-D3(BJ)": 7.6, "CCSD(T)": 9.2}, "agreement": "The 5 methods agree in sign, and span 2.9, or 45% of ωB97M-V's value. They share the structures and the model of the water, whose errors aren't in that spread.", "in_another_continuum": {"ωB97M-V in C-PCM": 9.4}}], "free_energy's_parts_kJ_per_mol": {"ωB97M-V energy in a vacuum": -124.1, "ωB97M-V SMD solvation": 92.0, "B3LYP-D4 nuclear motion, with spin and symmetry": -4.4, "total with no outer waters": -36.5, "ωB97M-V change to the model with outer waters": 23.7, "total with 12 outer waters": -12.8}, "species": [{"species": "[Ge(OH)₆]²⁻", "spin": "singlet", "coordination_number": 6, "shape": "octahedral", "bonds_to_the_centre": [{"donor": "OH", "B3LYP-D4_lengths_Å": [1.923, 1.923, 1.924, 1.924, 1.924, 1.924], "ωB97M-V_bond_orders": [0.54, 0.54, 0.54, 0.54, 0.54, 0.54]}], "ωB97M-V_charges_e": {"Ge": 1.64, "OH, on average": -0.61}, "most_positive_proton": {"on": "O", "ωB97M-V_charge_e": 0.369, "B3LYP-D4_bond_length_Å": 0.968}, "ωB97M-V_levels_eV": {"highest filled": -9.726, "lowest empty": 0.835}, "ωB97M-V_dipole_D": 0.03, "ωB97M-V_SMD_solvation_energy_kJ_per_mol": -951.3, "CCSD_T1_diagnostic": 0.0153, "B3LYP-D4_zero_point_energy_kJ_per_mol": 206.8, "B3LYP-D4_symmetric_stretch_of_the_bonds_to_the_centre_cm⁻¹": 544, "symmetry_number": 24, "searched": {"relaxations by the learned potential": 264, "constitutions ranked by DFT": 7, "forms that DFT began to relax": 6}, "its_clusters_with_outer_waters": [{"hydrogen_bonds_given_to_the_outer_waters": 4, "hydrogen_bonds_taken_from_them": 10, "ωB97M-V_charge_on_them_e": -0.78, "B3LYP-D4_bonds_to_the_centre_Å": {"OH": [1.905, 1.908, 1.915, 1.922, 1.926, 1.935]}, "ωB97M-V_chemical_potential_less_that_with_no_outer_waters_kJ_per_mol": -42.0}, {"hydrogen_bonds_given_to_the_outer_waters": 4, "hydrogen_bonds_taken_from_them": 10, "ωB97M-V_charge_on_them_e": -0.8, "B3LYP-D4_bonds_to_the_centre_Å": {"OH": [1.906, 1.907, 1.912, 1.922, 1.925, 1.933]}, "ωB97M-V_chemical_potential_less_that_with_no_outer_waters_kJ_per_mol": -44.6}, {"hydrogen_bonds_given_to_the_outer_waters": 2, "hydrogen_bonds_taken_from_them": 10, "ωB97M-V_charge_on_them_e": -0.8, "B3LYP-D4_bonds_to_the_centre_Å": {"OH": [1.903, 1.911, 1.911, 1.919, 1.929, 1.93]}, "ωB97M-V_chemical_potential_less_that_with_no_outer_waters_kJ_per_mol": -47.6}]}, {"species": "H₄SiO₄", "spin": "singlet", "the_ligands'_movable_protons_are_on": {"O": 4}, "most_positive_proton": {"on": "O", "ωB97M-V_charge_e": 0.428, "B3LYP-D4_bond_length_Å": 0.969}, "ωB97M-V_most_negative_donor's_charge_e": -0.92, "ωB97M-V_levels_eV": {"highest filled": -11.719, "lowest empty": 0.585}, "ωB97M-V_dipole_D": 0.04, "ωB97M-V_SMD_solvation_energy_kJ_per_mol": -61.8, "CCSD_T1_diagnostic": 0.011, "B3LYP-D4_zero_point_energy_kJ_per_mol": 146.7, "symmetry_number": 2, "searched": {"relaxations by the learned potential": 176, "constitutions ranked by DFT": 1, "forms that DFT began to relax": 5}, "its_clusters_with_outer_waters": [{"hydrogen_bonds_given_to_the_outer_waters": 4, "hydrogen_bonds_taken_from_them": 5, "ωB97M-V_charge_on_them_e": 0.13, "ωB97M-V_chemical_potential_less_that_with_no_outer_waters_kJ_per_mol": 3.9}, {"hydrogen_bonds_given_to_the_outer_waters": 4, "hydrogen_bonds_taken_from_them": 5, "ωB97M-V_charge_on_them_e": 0.13, "ωB97M-V_chemical_potential_less_that_with_no_outer_waters_kJ_per_mol": 3.7}, {"hydrogen_bonds_given_to_the_outer_waters": 4, "hydrogen_bonds_taken_from_them": 5, "ωB97M-V_charge_on_them_e": 0.12, "ωB97M-V_chemical_potential_less_that_with_no_outer_waters_kJ_per_mol": 6.5}]}, {"species": "[Ge(H₂SiO₄)(OH)₄]²⁻", "spin": "singlet", "coordination_number": 5, "shape": "trigonal bipyramidal", "opposite_each_other": ["O of H₂SiO₄ and OH"], "bonds_to_the_centre": [{"donor": "O of H₂SiO₄", "B3LYP-D4_lengths_Å": [1.902], "ωB97M-V_bond_orders": [0.55]}, {"donor": "OH", "B3LYP-D4_lengths_Å": [1.822, 1.825, 1.844, 1.887], "ωB97M-V_bond_orders": [0.71, 0.69, 0.65, 0.59]}], "ωB97M-V_charges_e": {"Ge": 1.69, "H₂SiO₄": -1.54, "OH, on average": -0.54}, "the_ligands'_movable_protons_are_on": {"O": 2}, "most_positive_proton": {"on": "O", "ωB97M-V_charge_e": 0.407, "B3LYP-D4_bond_length_Å": 0.968}, "ωB97M-V_levels_eV": {"highest filled": -9.372, "lowest empty": 0.717}, "ωB97M-V_dipole_D": 4.96, "ωB97M-V_SMD_solvation_energy_kJ_per_mol": -859.5, "CCSD_T1_diagnostic": 0.0142, "B3LYP-D4_zero_point_energy_kJ_per_mol": 241.3, "symmetry_number": 3, "searched": {"relaxations by the learned potential": 440, "constitutions ranked by DFT": 36, "forms that DFT began to relax": 11}, "other_forms": [{"form": "[Ge(H₃SiO₄)(OH)₅]²⁻", "spin": "singlet", "shape": "octahedral", "donors": {"O of H₃SiO₄": 1, "OH": 5}, "the_ligands'_movable_protons_are_on": {"O": 3}, "free_energy_above_it_with_no_outer_waters_kJ_per_mol": {"ωB97M-V": 3.3, "PBE0-D3(BJ)": 7.7, "r²SCAN-D4": -0.4, "LC-ωPBE-D3(BJ)": 9.4}}, {"form": "[GeO(H₂SiO₄)(OH)₂]²⁻", "spin": "singlet", "shape": "tetrahedral", "donors": {"O of H₂SiO₄": 1, "O": 1, "OH": 2}, "the_ligands'_movable_protons_are_on": {"O": 2}, "free_energy_above_it_with_no_outer_waters_kJ_per_mol": {"ωB97M-V": 10.7, "PBE0-D3(BJ)": 5.0, "r²SCAN-D4": 13.4, "LC-ωPBE-D3(BJ)": 5.1}}], "B3LYP-D4_harmonic_wavenumbers_cm⁻¹": "48 93 111 123 161 179 213 237 242 256 288 304 320 327 353 366 399 409 432 477 491 539 590 612 635 755 756 782 859 872 885 928 956 996 1042 1230 3212 3635 3795 3797 3813 3824", "B3LYP-D4_atoms_Å": "Ge 0.000 0.000 0.000; O -1.716 0.759 0.307; Si -2.249 2.127 -0.431; O -1.249 3.343 -0.232; O -2.520 1.697 -2.032; O -3.807 2.451 0.090; O -0.548 -0.392 -1.716; O 0.846 1.598 0.224; O -0.326 -1.174 1.359; O 1.649 -0.892 -0.213; H -1.932 0.956 -2.274; H -3.865 3.079 0.825; H 0.167 -0.840 -2.194; H 0.172 2.327 0.137; H -1.210 -0.975 1.704; H 2.236 -0.361 -0.770", "forms_compared_with_outer_waters": {"about": "Each is from its own search, and as DFT left it. Their free energies are by ωB97M-V and the learned potential's vibrations, and are unsure by about 10 kJ/mol. ", "forms": [{"form": "[Ge(H₂SiO₄)(OH)₄]²⁻", "spin": "singlet", "shape": "trigonal bipyramidal", "donors": {"O of H₂SiO₄": 1, "OH": 4}, "the_ligands'_movable_protons_are_on": {"O": 2}, "free_energy_kJ_per_mol": 0}, {"form": "[Ge(H₃SiO₄)(OH)₅]²⁻", "spin": "singlet", "shape": "octahedral", "donors": {"O of H₃SiO₄": 1, "OH": 5}, "the_ligands'_movable_protons_are_on": {"O": 3}, "free_energy_kJ_per_mol": 0}]}, "its_clusters_with_outer_waters": [{"hydrogen_bonds_given_to_the_outer_waters": 5, "hydrogen_bonds_taken_from_them": 9, "ωB97M-V_charge_on_them_e": -0.47, "B3LYP-D4_bonds_to_the_centre_Å": {"O of H₂SiO₄": [1.891], "OH": [1.821, 1.823, 1.827, 1.893]}, "ωB97M-V_chemical_potential_less_that_with_no_outer_waters_kJ_per_mol": -34.4}], "the_first_cluster's_B3LYP-D4_atoms_Å": "Ge 0.000 0.000 0.000; O -1.737 0.707 -0.244; Si -2.384 1.643 -1.402; O -2.007 3.195 -1.279; O -1.971 0.972 -2.875; O -4.048 1.479 -1.342; O 0.315 0.221 -1.786; O 0.472 1.357 1.119; O -0.736 -1.519 0.690; O 1.675 -0.838 0.272; H -1.036 0.659 -2.787; H -4.521 2.324 -1.218; H 1.179 -0.112 -2.108; H -0.231 2.044 1.187; H -1.704 -1.441 0.872; H 2.405 -0.253 -0.009; O 2.185 3.005 -0.273; H 1.602 2.440 0.290; H 1.582 3.331 -0.984; O -2.630 -1.818 -3.108; H -2.453 -0.859 -3.019; H -1.928 -2.261 -2.581; O -1.220 3.596 1.218; H -0.575 4.318 1.210; H -1.522 3.505 0.263; O 2.009 -2.874 -1.401; H 2.592 -3.545 -1.017; H 1.898 -2.166 -0.697; O 3.746 0.885 -0.858; H 4.648 1.045 -0.546; H 3.245 1.732 -0.709; O -4.382 4.378 -1.138; H -3.433 4.058 -1.179; H -4.508 4.671 -0.224; O 0.382 3.865 -2.190; H -0.540 3.633 -1.857; H 0.376 4.826 -2.307; O -5.175 -0.845 -0.525; H -6.037 -0.647 -0.130; H -4.822 0.031 -0.826; O -0.790 -3.232 -1.507; H 0.181 -3.239 -1.651; H -0.866 -2.690 -0.689; O 2.782 -0.662 -2.938; H 3.259 -0.128 -2.264; H 2.666 -1.540 -2.517; O -3.388 -1.641 1.384; H -3.549 -2.584 1.539; H -4.050 -1.378 0.695; O 0.513 -3.642 1.855; H 1.077 -3.997 1.152; H 0.080 -2.854 1.443"}], "run_times": ["a search by a learned potential (OrbMol-v2, with a cheap continuum), with single points by B3LYP-D4 in C-PCM water in PySCF, 3 runs (3 to 13 atoms): 18 to 113 s each on 8 vCPUs (AMD EPYC).", "relaxation of the likeliest forms by B3LYP-D4 in C-PCM water, in PySCF, 3 runs (13 to 19 atoms): 127 to 429 s each on 8 vCPUs (AMD EPYC, Intel Xeon).", "a search by a learned potential (OrbMol-v2, with a cheap continuum), with single points and forces by B3LYP-D4 in C-PCM water in PySCF (13 atoms): 103 s on 8 vCPUs (Intel Xeon).", "relaxation of the likeliest forms by B3LYP-D4 in C-PCM water, in PySCF, 2 runs (3 to 9 atoms): 17 to 154 s each on 4 vCPUs (AMD EPYC).", "vibrations by B3LYP-D4 in C-PCM water, in PySCF, 2 runs (3 to 9 atoms): 5 to 172 s each on 4 vCPUs (AMD EPYC).", "def2-TZVPD single points in PySCF, in four functionals in SMD water, and in ωB97M-V also in C-PCM and a vacuum, 14 runs (3 to 19 atoms): 11 to 612 s each on 4 vCPUs (AMD EPYC, Intel Xeon).", "vibrations by B3LYP-D4 in C-PCM water, in PySCF, 4 runs (13 to 19 atoms): 119 to 511 s each on 16 vCPUs (AMD EPYC, Intel Xeon).", "a search of outer waters by a learned potential (OrbMol-v2, with a cheap continuum), 8 runs (45 to 55 atoms): 584 to 940 s each on 32 vCPUs (AMD EPYC, Intel Xeon).", "relaxation with outer waters by B3LYP-D4 in C-PCM water, in PySCF, 8 runs (45 to 55 atoms): 342 to 1,662 s each on 16 vCPUs (AMD EPYC, Intel Xeon).", "vibrations with outer waters by B3LYP-D4 in C-PCM water, in PySCF, 11 runs (45 to 52 atoms): 1,294 to 2,306 s each on 32 vCPUs (AMD EPYC, Intel Xeon).", "def2-TZVPD single points in PySCF, in three functionals in SMD water, 6 runs (45 to 49 atoms): 561 to 946 s each on 16 vCPUs (AMD EPYC, Intel Xeon).", "a search by a learned potential (OrbMol-v2, with a cheap continuum), with single points and forces by B3LYP-D4 in C-PCM water in PySCF, 2 runs (19 atoms): 249 to 400 s each on 16 vCPUs (AMD EPYC, Intel Xeon).", "def2-TZVPD single points in PySCF, in three functionals in SMD water, 2 runs (52 to 55 atoms): 722 to 760 s each on 32 vCPUs (AMD EPYC)."]}